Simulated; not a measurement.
{"formula": "C14H14Cl2N2O4", "space_group": "P-1", "property": "relaxed structure and formation energy", "method": {"name": "r²SCAN+rVV10", "program": "dft", "known_error": "On molecular and organic crystals with hydrogen in our tests, none with a Hubbard U, it put 14 formation energies 0.1 eV per atom below their measured enthalpies, and made volumes 5% too small, on average. Its competing phases and elements may have used any of our builds. Put on one zero, their energies agreed within 0.13 meV per atom in nine of ten, but about one magnetic run in fifty ended in another state."}, "notes": ["The hull is built from a list of measured and predicted phases of these elements, in the same method. Most of those were relaxed by a learned potential and then loosely by DFT, which in a few left the potential's cell as it was.", "The formation energy leaves out zero-point energy, which matters with so much hydrogen, and in our tests those of compounds rich in N–H bonds lay 0.06 to 0.19 eV per atom below their measured enthalpies.", "The cohesive energy is relative to free atoms, and not to free molecules.", "An organic compound can lie far above the hull and still keep, since its bonds change only over high barriers.", "The groups are judged by their atoms' distances, and leave out bonds to metals.", "A label such as C1 counts that element's sites, in the structure's order.", "The formation energy is relative to graphite, H₂ molecules, O₂ molecules, N₂ molecules and Cl₂ molecules.", "Our list of phases has no other structure of this formula, so none was compared.", "In a crystal of molecules, the gap in r²SCAN+rVV10 was typically 35 to 45% narrower than by G₀W₀ in our tests."], "caution": "Some of these results are doubtful; see the notes after them.", "structure": {"cell": {"a": 4.746, "b": 9.518, "c": 16.595, "alpha": 105.3, "beta": 96.33, "gamma": 92.22}, "sites": [["C", "2i", 0.0135, 0.1938, 0.3446], ["C", "2i", 0.0154, 0.8705, 0.8803], ["C", "2i", 0.0554, 0.2823, 0.496], ["C", "2i", 0.0165, 0.6956, 0.255], ["C", "2i", 0.1362, 0.2919, 0.4194], ["C", "2i", 0.1475, 0.2195, 0.2708], ["C", "2i", 0.1517, 0.8256, 0.5041], ["C", "2i", 0.1935, 0.9135, 0.6557], ["C", "2i", 0.2286, 0.6075, 0.2912], ["C", "2i", 0.2766, 0.9224, 0.5793], ["C", "2i", 0.3041, 0.3727, 0.3073], ["C", "2i", 0.3552, 0.3954, 0.4025], ["C", "2i", 0.4052, 0.7494, 0.9419], ["C", "2i", 0.4503, 0.245, 0.971], ["H", "2i", -0.1206, 0.6259, 0.2012], ["H", "2i", 0.1167, 0.2529, 0.6976], ["H", "2i", 0.1537, 0.3565, 0.5548], ["H", "2i", 0.1992, 0.7163, 0.8015], ["H", "2i", 0.1861, 0.9201, 1.0041], ["H", "2i", 0.218, 0.8344, 0.445], ["H", "2i", 0.2876, 0.9896, 0.7143], ["H", "2i", 0.3054, 0.1401, 0.2527], ["H", "2i", 0.339, 0.5094, 0.4361], ["H", "2i", 0.3468, 0.1367, 0.9404], ["H", "2i", 0.4384, 1.0054, 0.5785], ["H", "2i", 0.3902, 0.7326, 0.0675], ["H", "2i", 0.497, 0.3862, 0.2795], ["H", "2i", 0.4294, 0.6329, 0.5799], ["O", "2i", 0.1097, 0.4749, 0.2853], ["O", "2i", 0.1705, 0.0424, 0.103], ["O", "2i", 0.4537, 0.6619, 0.8775], ["O", "2i", 0.5301, 0.3511, 0.6782], ["N", "2i", 0.0508, 0.7911, 0.8031], ["N", "2i", 0.211, 0.853, 0.9457], ["Cl", "2i", 0.1929, 0.3747, 0.9741], ["Cl", "2i", 0.1906, 0.8348, 0.2215]], "relaxed_in": "r²SCAN+rVV10", "before_relaxation": {"source": "a measured one from the Crystallography Open Database", "space_group": "P-1", "cell": {"a": 4.883, "b": 10.017, "c": 16.575, "alpha": 106.28, "beta": 95.63, "gamma": 90.84}, "sites": [["C", "2i", 0.0063, 0.1843, 0.3444], ["C", "2i", 0.0269, 0.8745, 0.879], ["C", "2i", 0.0318, 0.2662, 0.4958], ["C", "2i", 0.0749, 0.6534, 0.2434], ["C", "2i", 0.1167, 0.2774, 0.4201], ["C", "2i", 0.1413, 0.2085, 0.2714], ["C", "2i", 0.1631, 0.8331, 0.5055], ["C", "2i", 0.1914, 0.9174, 0.6571], ["C", "2i", 0.2672, 0.5721, 0.2852], ["C", "2i", 0.2763, 0.9248, 0.5806], ["C", "2i", 0.3007, 0.3507, 0.3098], ["C", "2i", 0.3285, 0.3753, 0.4056], ["C", "2i", 0.4008, 0.7519, 0.9386], ["C", "2i", 0.4521, 0.2427, 0.9754], ["H", "2i", 0.0041, 0.596, 0.1882], ["H", "2i", 0.0794, 0.3216, 0.7242], ["H", "2i", 0.1101, 0.3289, 0.5486], ["H", "2i", 0.154, 0.735, 0.801], ["H", "2i", 0.195, 0.905, 0.99], ["H", "2i", 0.2255, 0.8403, 0.4538], ["H", "2i", 0.2701, 0.9808, 0.7096], ["H", "2i", 0.2711, 0.1378, 0.2549], ["H", "2i", 0.2971, 0.4696, 0.4344], ["H", "2i", 0.3668, 0.1524, 0.9504], ["H", "2i", 0.4116, 0.9969, 0.5804], ["H", "2i", 0.4137, 0.7421, 0.0603], ["H", "2i", 0.4778, 0.3501, 0.2892], ["H", "2i", 0.4894, 0.6454, 0.5743], ["O", "2i", 0.1336, 0.4543, 0.2853], ["O", "2i", 0.1426, 0.0359, 0.1033], ["O", "2i", 0.4446, 0.6663, 0.8741], ["O", "2i", 0.4994, 0.3967, 0.6845], ["N", "2i", 0.0507, 0.7942, 0.8019], ["N", "2i", 0.2149, 0.8531, 0.9436], ["Cl", "2i", 0.2033, 0.3688, 0.9822], ["Cl", "2i", 0.2329, 0.8048, 0.2335]]}}, "values": {"formation_energy_eV_per_atom": -0.314, "energy_above_hull_meV_per_atom": 246, "cohesive_energy_eV_per_atom": 4.88, "band_gap_eV": 4.1, "gap_is_direct": false, "least_direct_gap_eV": 4.11, "density_g_per_cm3": 1.6, "volume_Å3_per_atom": 9.96, "magnetic_order": "none", "covalent_groups_of_non_metals_per_formula_unit": {"C14H14Cl2N2O4": 1}, "dimensions_of_bonding": 0, "is_polar": false, "nearest_neighbours_Å": {"H–N": 1.02, "C–H": 1.08, "C–O": 1.21, "C–C": 1.39, "C–Cl": 1.77}, "neighbours": {"C1 and C5": "3 C at 1.39 to 1.51 Å", "C2": "1 O at 1.24 Å and 2 N at 1.34 and 1.40 Å", "C3, C7, C8 and C10": "1 H at 1.08 to 1.09 Å and 2 C at 1.39 Å (C–C–C 119 to 121°)", "C4 and C14": "2 H at 1.09 Å (108° apart), 1 C at 1.51 to 1.52 Å and 1 Cl at 1.77 to 1.78 Å (C–C–Cl 111 to 112°)", "C6": "1 H at 1.09 Å, 1 N at 1.44 Å and 2 C at 1.51 and 1.55 Å", "C9": "2 O at 1.21 and 1.34 Å (124° apart) and 1 C at 1.51 Å", "C11": "1 H at 1.09 Å, 1 O at 1.45 Å and 2 C at 1.53 and 1.55 Å", "C12": "2 H at 1.09 and 1.10 Å (107° apart) and 2 C at 1.50 and 1.53 Å (C–C–C 104°)", "C13": "1 O at 1.22 Å, 1 N at 1.37 Å and 1 C at 1.52 Å", "H1, H2, H3, H6, H7, H8, H9, H10, H11, H12, H13 and H14": "1 C at 1.08 to 1.10 Å", "H4 and H5": "1 N at 1.02 to 1.03 Å, facing 1 O at 1.75 to 1.84 Å (N–H···O 137 to 175°)", "O1": "2 C at 1.34 and 1.45 Å (115° apart)", "O2, O3 and O4": "1 C at 1.21 to 1.24 Å", "N1 and N2": "1 H at 1.02 to 1.03 Å and 2 C at 1.34 to 1.44 Å (C–N–C 124 to 128°)", "Cl1 and Cl2": "1 C at 1.77 to 1.78 Å"}, "lowest_mixture_of_other_formulas": [{"formula": "C", "share_of_atoms": 0.375}, {"formula": "NH4Cl", "space_group": "P-43m", "share_of_atoms": 0.333, "formation_energy_eV_per_atom": -0.706, "structure_is_from": "the Materials Project"}, {"formula": "H2O", "space_group": "R-3", "share_of_atoms": 0.25, "formation_energy_eV_per_atom": -1.067, "structure_is_from": "the Materials Project"}, {"formula": "CO2", "space_group": "Pa-3", "share_of_atoms": 0.042, "formation_energy_eV_per_atom": -1.384, "structure_is_from": "the Materials Project"}], "energy_above_that_mixture_meV_per_atom": 246}, "measured": ["The calculation began from the structure of COD 2011516 (Eishima et al., Acta Crystallographica C, 2000, doi:10.1107/S010827010001129X)."], "notes_on_the_results": {"notes": ["DFT reaches this structure both by itself and after a learned potential has taken the relaxation's first steps. No distortion of lower symmetry was looked for, except any that an order of spins or orbitals brings, so the crystal may be unstable against one.", "The crystal's relaxation moved far from the starting structure.", "Its volume ends 7% smaller than in the measured structure from which it began. The calculation leaves out thermal and zero-point expansion.", "The strongest bonds, judged by their lengths, form separate C₁₄H₁₄O₄N₂Cl₂ groups, and the shortest contact between those is H–O at 1.75 Å. Between atoms other than H it is O–N at 2.78 Å.", "No moments survive from a start with parallel spins.", "The band gap is indirect, from the zone-boundary point k = (0.5, 0, 0) to a point near k = (0.42, 0.23, −0.68). At their nearest, the two edges' k-points lie 0.24 Å⁻¹ apart. The least direct gap lies at the zone-boundary point k = (0.5, 0, −0.5). Here k is in the reciprocal axes of the conventional cell."]}, "run_times": {"relaxation_and_ground_state": ["The learned potential PET-MAD, first guess at the structure, which DFT may not use (72 atoms): 39 s on 4 vCPUs (Intel Xeon).", "r²SCAN+rVV10 single point, 2 runs (72 atoms, 16 k-points, spin-polarised): 20 to 21 s each on 16 vCPUs (AMD EPYC).", "r²SCAN+rVV10 relaxation, 4 runs (72 atoms): from 17 s (20 k-points, 2 steps) to 2.1 min (16 k-points, 18 steps) on 16 vCPUs, summing to 3.5 min.", "r²SCAN+rVV10 single point with band energies, 2 runs (72 atoms, 20 k-points): 19 s (bands at 29 k-points) and 25 s (bands at 54 k-points) on 16 vCPUs (AMD EPYC).", "Together these used 82 vCPU-minutes."]}}